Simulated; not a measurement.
{"formula": "AgScS2", "space_group": "C2/m", "property": "orbital make-up of the electronic states", "method": {"name": "r²SCAN, with Löwdin's projections of the states", "program": "our DFT code", "known_error": "In our tests on 61 crystals, our DFT code and VASP agreed within 0.05 eV on a centre and 1 point on a share nine times in ten, but another choice of orbitals often changes a share by 10 to 60% of itself, and typically moves a centre by 0.1 eV, or by 0.3 for an early metal's d and 0.7 for a metal's p."}, "notes": ["Our DFT code projects the states on free atoms' orbitals, made orthogonal by Löwdin's method, and our own script averages over energy, so counts and shares are approximate.", "A shell's centre is the mean energy of the middle 80% of its filled states, over all its element's atoms, and its marks are the means around their 10% and 90% points. Its count includes its share of the bonds, so a formally empty shell has one too.", "Energies are from the valence-band top, and states are counted down to −12 eV, or −17 for Sc 3d and S 3p. A shell may have gaps between its marks, so its centre is a mean and needn't be a level. Weight in a distant band can pull a mark far out, and the centre too.", "The shares of the highest filled and the lowest empty state are means over any states that are degenerate with them. Those within 0.3 eV can differ, since a flatter band nearby can outweigh that state.", "The rest of the states lies in shells that aren't named, such as most elements' outer s, or in no orbital, as between the atoms. Most metals' empty p shells aren't projected on, so their neighbours' counts and shares take in part of that weight.", "The d shell of Sc is wide enough to take in part of the neighbours' states, so its weight in the filled states can be too high.", "The remaining notes are on the crystal's structure and ground state.", "r²SCAN puts Cu's and Ag's filled d levels too high, so such a compound's gap is typically 0.6 to 1.1 eV too narrow, and can close."], "values": {"filled_shells": {"Ag 4d": {"electrons_per_atom": 9.8, "centre_eV": -3.51, "lower_mark_eV": -4.7, "upper_mark_eV": -1.8}, "Sc 3d": {"electrons_per_atom": 1.6, "centre_eV": null, "lower_mark_eV": null, "upper_mark_eV": -1.3}, "S 3p": {"electrons_per_atom": 4.9, "centre_eV": -2.86, "lower_mark_eV": -4.9, "upper_mark_eV": -1.1}}, "shares_within_0.3_eV_of_the_valence_band_top_percent": {"S 3p": 77, "Ag 4d": 17, "Sc 3d": 4, "the rest": 2}, "shares_within_0.3_eV_of_the_conduction_band_bottom_percent": {"Sc 3d": 72, "S 3p": 8, "Ag 4d": 1, "the rest": 19}, "shares_of_the_highest_filled_state_percent": {"S 3p": 82, "Ag 4d": 17, "the rest": 1}, "shares_of_the_lowest_empty_state_percent": {"Sc 3d": 73, "S 3p": 5, "Ag 4d": 1, "the rest": 20}}, "structure": {"cell": {"a": 14.095, "b": 3.744, "c": 6.524, "beta": 101.1}, "sites": [["Ag", "4i", 0.0263, 0, 0.2338], ["Sc", "4i", 0.2538, 0, 0.2495], ["S", "4i", 0.1476, 0, 0.8785], ["S", "4i", 0.3521, 0, 0.6253]], "relaxed_in": "r²SCAN", "starting_structure": "a calculated one from the Alexandria database"}, "ground_state": {"method": "r²SCAN", "program": "our DFT code", "energy_above_hull_meV_per_atom": 0, "magnetic_order": "none"}, "notes_on_the_results": {"notes": ["Part of Sc 3d lies far down, among the s bands, which pull its lower mark down to −9.6 eV, and can pull its centre too, which comes out at −3.16 eV, so neither is given as a value."]}, "run_times": {"this_property": ["Our DFT code, r²SCAN single point with density of states (8 atoms, 196 k-points, 2,025-point k-mesh for the density of states): 21 s on 16 vCPUs (AMD EPYC)."]}}